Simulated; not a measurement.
{"formula": "Zr4Co2AsP", "space_group": "Pm", "property": "plasma frequency and Fermi velocity", "method": {"name": "r²SCAN", "program": "The DFT code and BoltzTraP2 26.3.1", "known_error": "In our tests on 28 metals, its plasma frequencies missed the measured ones by 13% in the median and were mostly too high, most of all in the magnets Fe and FeSn, at 1.7 and 2.6 times the measured."}, "notes": ["BoltzTraP2 interpolated the bands from 1080 irreducible k-points. The sums over the Fermi surface are at 300 K, without spin–orbit coupling, averaged over magnetic domains. The plasma frequency is Drude's, unscreened. All electrons are taken to have one mean free path λ, which isn't calculated. Correlations that make electrons heavier are left out.", "These are the figures of the magnetic order that is given, and can change much with that order.", "The remaining notes are on the crystal's structure and ground state.", "r²SCAN puts the magnetic metals Cr, Fe and Co too low in energy beside many of their compounds, so one that has been made can seem unstable, most of all where that element is among its competing phases.", "r²SCAN can give a metal moments that are too large, or that the real one lacks, and can choose the wrong order."], "values": {"plasma_frequency_eV": 2.12, "rms_fermi_velocity_1e5_m_per_s": 2.12, "resistivity_times_mean_free_path_1e-16_ohm_m2": 24.8, "lowest_plasma_frequency_eV": 1.87, "highest_plasma_frequency_eV": 2.24, "resistivity_times_mean_free_path_along_best_axis_1e-16_ohm_m2": 22.1, "resistivity_times_mean_free_path_along_worst_axis_1e-16_ohm_m2": 31.0}, "structure": {"cell": {"a": 5.295, "b": 3.67, "c": 7.532, "beta": 109.87}, "sites": [["Zr", "1a", 0, 0, 0], ["Zr", "1a", 0.4805, 0, 0.4915], ["Zr", "1b", 0.0789, 0.5, 0.656], ["Zr", "1b", 0.5432, 0.5, 0.1245], ["Co", "1a", 0.4184, 0, 0.8546], ["Co", "1b", 0.1504, 0.5, 0.2745], ["As", "1a", 0.9112, 0, 0.3579], ["P", "1b", 0.6378, 0.5, 0.7789]], "relaxed_in": "r²SCAN", "starting_structure": "a calculated one from the Open Quantum Materials Database"}, "ground_state": {"method": "r²SCAN", "program": "dft", "energy_above_hull_meV_per_atom": 25, "magnetic_order": "antiferromagnetic"}, "notes_on_the_results": {"notes": ["The plasma frequency is 1.87 eV at 5° from [10−1] and 2.24 across that direction, with a root mean square of 2.12. On their own k-mesh, these sums have 0.66 states per eV and atom at the Fermi level.", "The resistivity times λ is 22.1 × 10⁻¹⁶ Ω m² at 19° from the normal to the bc plane, 22.9 along b and 31.0 at 19° from c, with a harmonic mean of 24.8."]}, "run_times": {"this_property": ["r²SCAN single point with band energies, 7 runs (16 atoms, 336 k-points, spin-polarised): from 2.1 min (bands at 148 k-points) to 3.2 min (bands at 320 k-points) on 16 vCPUs (AMD EPYC), summing to 20 min.", "BoltzTraP2, band interpolation and Boltzmann transport, 3 runs (16 atoms): from 5 s (16 bands, 148 irreducible k-points) to 11 s (18 bands, 1,080 irreducible k-points) on 4 vCPUs (AMD EPYC), summing to 22 s.", "Together these used 5.3 vCPU-hours."]}}